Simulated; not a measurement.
{"formula": "La3Gd5O12", "space_group": "I2_12_12_1", "property": "dielectric response", "method": {"name": "r²SCAN finite displacements for the vibrations and the Born charges, by forces and Berry phases, and HSE06 perturbation theory for the electronic permittivity, at 0 K, in its magnetic order", "program": "dft", "known_error": "In our tests of this method on magnetic insulators in which HSE06 gave a value, most of them with a U, the electronic permittivity was typically 5% from the measured one (12 crystals, whose mean errors reached 10%), and the static one typically 7% (15, many measured at room temperature, whose mean errors reached 21%)."}, "notes": ["Perturbation theory here doesn't take r²SCAN with spin, so the electronic permittivity is HSE06's, on the same structure.", "The indices and the reflectance, at normal incidence, hold well below the gap and above the vibrations, and the polarisability is by Clausius and Mossotti's relation. A single permittivity is a mean over directions, and the single index and the reflectance follow from the mean electronic permittivity. The principal indices are listed lowest first, and the birefringence is their spread.", "Tensors have x along a and y in the plane of a and b, and a Born tensor is that of the atom at its site's listed position, with a row for each direction of the field. An element's sites are numbered in the structure's order.", "The listed frequencies are harmonic, at Γ and transverse, with each degenerate set given once. Stability away from Γ wasn't calculated.", "The static permittivity is for a cell that keeps its shape, so it leaves out any part from a piezoelectric strain.", "The remaining notes are on the crystal's structure and ground state.", "The gap in r²SCAN is typically 20 to 30% too narrow, by our tests.", "r²SCAN can choose the wrong magnetic order, or give one to a crystal that really has none."], "caution": "The crystal's structure or ground state is in some doubt; see the notes after the results.", "values": {"static_permittivity": 15.9, "electronic_permittivity": 3.74, "ionic_permittivity": 12.2, "refractive_index": 1.93, "principal_refractive_indices": [1.931, 1.935, 1.935], "birefringence": 0.004, "reflectance_below_the_gap": 0.101, "electronic_polarisability_Å3_per_formula_unit": 38.1, "static_permittivity_tensor": [[16.1, 0, 0], [0, 15.9, 0], [0, 0, 15.7]], "electronic_permittivity_tensor": [[3.75, 0, 0], [0, 3.73, 0], [0, 0, 3.75]], "born_charges_e": [{"site": "La1", "mean": 4.01, "tensor": [[3.86, 0, 0], [0, 4.11, 0.46], [0, 0.42, 4.07]]}, {"site": "La2", "mean": 4.09, "tensor": [[4.08, -0.5, -0.49], [-0.5, 4.04, -0.57], [-0.49, -0.57, 4.14]]}, {"site": "Gd1", "mean": 3.74, "tensor": [[3.49, 0, 0], [0, 3.94, -0.36], [0, -0.34, 3.8]]}, {"site": "Gd2", "mean": 3.75, "tensor": [[3.82, 0, -0.32], [0, 3.58, 0], [-0.36, 0, 3.86]]}, {"site": "Gd3", "mean": 3.74, "tensor": [[3.77, 0, 0.34], [0, 3.56, 0], [0.39, 0, 3.9]]}, {"site": "Gd4", "mean": 3.76, "tensor": [[3.93, 0.42, 0], [0.36, 3.81, 0], [0, 0, 3.54]]}, {"site": "Gd5", "mean": 3.74, "tensor": [[4.0, -0.42, 0], [-0.38, 3.72, 0], [0, 0, 3.52]]}, {"site": "O1", "mean": -2.57, "tensor": [[-2.39, 0.01, -0.3], [0.03, -2.5, -0.33], [-0.21, -0.29, -2.8]]}, {"site": "O2", "mean": -2.6, "tensor": [[-2.49, 0.02, -0.3], [0.01, -2.46, 0.27], [-0.22, 0.26, -2.85]]}, {"site": "O3", "mean": -2.56, "tensor": [[-2.8, -0.18, -0.27], [-0.3, -2.39, -0.02], [-0.31, 0.01, -2.48]]}, {"site": "O4", "mean": -2.61, "tensor": [[-2.88, 0.22, -0.32], [0.27, -2.43, -0.02], [-0.3, -0.06, -2.53]]}, {"site": "O5", "mean": -2.58, "tensor": [[-2.5, 0.31, 0], [0.27, -2.82, 0.14], [-0.05, 0.22, -2.43]]}, {"site": "O6", "mean": -2.55, "tensor": [[-2.45, -0.31, 0], [-0.28, -2.79, -0.2], [-0.04, -0.28, -2.4]]}], "infrared_active_frequencies_cm-1": [77, 78, 80, 90, 91, 93, 97, 97, 97, 109, 111, 112, 116, 117, 117, 127, 128, 129, 132, 134, 135, 138, 141, 143, 161, 163, 167, 175, 175, 176, 176, 183, 183, 214, 215, 216, 228, 233, 237, 253, 254, 255, 265, 265, 266, 270, 271, 271, 276, 283, 283, 300, 301, 302, 303, 305, 305, 318, 320, 324, 333, 337, 337, 345, 347, 349, 357, 357, 358, 383, 384, 384, 391, 391, 395, 402, 407, 410, 418, 421, 424, 495, 495, 504, 520, 520, 521, 542, 547, 548], "permittivity_that_each_adds": [0.07, 0.16, 0.13, 0.0, 0.0, 0.0, 0.0, 0.0, 0.01, 0.04, 0.0, 0.0, 0.0, 0.02, 0.0, 0.01, 0.04, 0.02, 0.01, 0.01, 0.0, 0.0, 0.0, 0.0, 0.01, 0.01, 0.01, 0.03, 0.0, 0.01, 0.08, 0.09, 0.0, 0.06, 0.03, 0.0, 2.15, 2.04, 2.09, 0.05, 0.14, 0.09, 0.01, 0.03, 0.07, 0.01, 0.03, 0.0, 0.27, 0.14, 0.18, 0.01, 0.02, 0.08, 0.01, 0.06, 0.0, 1.05, 1.26, 1.06, 0.01, 0.03, 0.05, 0.05, 0.0, 0.0, 0.03, 0.07, 0.06, 0.01, 0.0, 0.0, 0.01, 0.01, 0.04, 0.0, 0.0, 0.01, 0.0, 0.0, 0.01, 0.0, 0.0, 0.0, 0.02, 0.03, 0.04, 0.0, 0.0, 0.0], "other_optical_frequencies_cm-1": [71, 90, 92, 111, 142, 145, 166, 180, 187, 264, 273, 283, 298, 307, 320, 329, 333, 342, 352, 366, 398, 462, 525, 531, 536, 546, 551], "highest_polar_longitudinal_frequency_cm-1": 583}, "structure": {"cell": {"a": 11.013, "b": 11.004, "c": 11.021}, "sites": [["La", "4a", 0.0259, 0, 0.25], ["La", "8d", 0.2456, 0.248, 0.747], ["Gd", "4a", 0.5291, 0, 0.25], ["Gd", "4b", 0.25, 0.0315, 0], ["Gd", "4b", 0.25, 0.5278, 0], ["Gd", "4c", 0, 0.25, 0.4737], ["Gd", "4c", 0, 0.25, 0.9696], ["O", "8d", 0.1031, 0.355, 0.6204], ["O", "8d", 0.1104, 0.1524, 0.1169], ["O", "8d", 0.1187, 0.1044, 0.8536], ["O", "8d", 0.1246, 0.3897, 0.3583], ["O", "8d", 0.1464, 0.1199, 0.3989], ["O", "8d", 0.1462, 0.3803, 0.8935]], "relaxed_in": "r²SCAN", "starting_structure": "a guess, made by putting other elements into another crystal's structure, and relaxing or resizing it with learned potentials"}, "ground_state": {"method": "r²SCAN", "program": "dft", "energy_above_hull_meV_per_atom": 14, "magnetic_order": "ferrimagnetic", "kind_of_order_is_decided_in_this_method": false}, "notes_on_the_results": {"notes": ["Of the 12.2 that the ions add to the mean permittivity, 2.15 comes from the vibration at 228 cm⁻¹ (kinetic energy 84% O and 14% Gd), 2.09 from that at 237 cm⁻¹ (82% O and 10% La) and 2.04 from that at 233 cm⁻¹ (82% O and 12% Gd). The lowest vibration that adds 0.1 or more is at 78 cm⁻¹ (57% La and 37% Gd), and adds 0.16. The polar vibrations' mean frequency, weighted by what each adds and taken over inverse squares, is 226 cm⁻¹. That leaves out those under 78 cm⁻¹, which together add only 0.07.", "The lowest optical vibration's kinetic energy is 76% La and 20% Gd, and the highest one's 98% O.", "For comparison, the crystal was relaxed again and calculated wholly in PBEsol. Its volume there is 2.4% smaller. Its gap on the k-mesh is then 3.26 eV. That gives a mean electronic permittivity of 4.46 and a static one of 16.8, with the lowest vibration at 70 cm⁻¹. That relaxation, and any run in PBEsol with phonons or Berry phases, count in this record's times, but not in its values.", "The remaining notes are on the crystal's structure and ground state.", "The magnetic order is undecided, since the lowest states are too close to rank with confidence.", "The gap depends on the order: in r²SCAN and on the same k-points, another state, with opposed spins and no net moment, has a gap that is 0.05 eV wider."]}, "run_times": {"this_property": ["r²SCAN finite-difference Γ-point phonons with their ground state (40 atoms, 16 k-points, spin-polarised): 23 min on 16 vCPUs (AMD EPYC).", "r²SCAN single point with Berry-phase polarisation, 61 runs (40 atoms, 3×3×3 k-mesh, spin-polarised): 40 s to 7.1 min each on 16 vCPUs, summing to 94 min.", "HSE06 single point (40 atoms, 4 k-points, spin-polarised): 1.8 min on 16 vCPUs (Intel Xeon).", "HSE06 DFPT permittivity and Born charges with their ground state (40 atoms, 4 k-points, further k-points of its own for the field's response, spin-polarised): 16 min on 32 vCPUs (Intel Xeon).", "PBEsol single point (40 atoms, 16 k-points, spin-polarised): 63 s on 4 vCPUs (AMD EPYC).", "PBEsol single point (40 atoms, 72 k-points, spin-polarised): 71 s on 16 vCPUs (AMD EPYC).", "PBEsol relaxation (40 atoms, 16 k-points, spin-polarised, 6 steps): 43 s on 16 vCPUs (AMD EPYC).", "PBEsol single point with band energies, 2 runs (40 atoms, 72 k-points, spin-polarised): 79 s (bands at 23 k-points) and 2.0 min (bands at 38 k-points) on 16 vCPUs (AMD EPYC).", "PBEsol DFPT Γ-point phonons, permittivity and Born charges with their ground state (40 atoms, 3×3×3 k-mesh, further k-points of its own for the field's response, spin-polarised): 30 min on 16 vCPUs (Intel Xeon).", "Together these used 50 vCPU-hours."]}}